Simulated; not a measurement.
{"formula": "Eu3Sb4S9", "space_group": "Pnma", "property": "a calculation that gave no result", "of": "relaxed structure and ground state", "method": {"name": "vdW-DF2", "program": "VASP 6.6.1", "in_general": "The crystal is relaxed with density functional theory in VASP, a plane-wave PAW code, using vdW-DF2, a nonlocal van der Waals functional, with spin. DFT starts from a learned potential's guess (PET-MAD or PET-OMat) where that lies near the starting structure, and from the starting structure too where the guess goes far. A few collinear magnetic orders are tried wherever a moment survives, and the relaxation keeps the starting symmetry unless such an order lowers it. All this is at 0 K, for perfectly ordered crystals, without zero-point energy, spin–orbit coupling or a Hubbard U. VASP gives the energies, forces and stresses, and our own optimiser moves the atoms and the cell, with the stress corrected for the finite cutoff."}, "notes": ["Its times may leave out other runs that it had begun."], "structure": {"relaxed_in": null, "starting_structure": "a measured one from the Crystallography Open Database", "before_relaxation": {"space_group": "Pnma", "cell": {"a": 16.495, "b": 4.031, "c": 23.843}, "sites": [["Eu", "4c", 0.057, 0.25, 0.2335], ["Eu", "4c", 0.1222, 0.25, 0.0543], ["Eu", "4c", 0.3259, 0.25, 0.1731], ["Sb", "4c", 0.0879, 0.25, 0.8936], ["Sb", "4c", 0.1681, 0.25, 0.5052], ["Sb", "4c", 0.2542, 0.25, 0.8208], ["Sb", "4c", 0.4714, 0.25, 0.894], ["S", "4c", 0.0394, 0.25, 0.6956], ["S", "4c", 0.1372, 0.25, 0.3486], ["S", "4c", 0.2498, 0.25, 0.59], ["S", "4c", 0.2533, 0.25, 0.9647], ["S", "4c", 0.2971, 0.25, 0.7237], ["S", "4c", 0.3653, 0.25, 0.3006], ["S", "4c", 0.4369, 0.25, 0.0672], ["S", "4c", 0.4384, 0.25, 0.4635], ["S", "4c", 0.4481, 0.25, 0.6381]]}}, "notes_on_the_results": {"notes": ["It was stopped before it finished."]}, "run_times": {"this_calculation": ["The learned potential PET-OMat, first guess at the structure, which DFT may not use (64 atoms): 12 s on 4 vCPUs (AMD EPYC).", "VASP, vdW-DF2 single point, 2 runs (64 atoms, 6 k-points, spin-polarised, light settings): 3.4 h each on 32 vCPUs (Intel Xeon).", "The learned potential PET-OMat, finite-difference Hessian to precondition DFT's relaxation, 2 runs (64 atoms): 16 s each on 4 vCPUs (AMD EPYC).", "VASP, vdW-DF2 relaxation, unfinished, 2 runs (64 atoms, spin-polarised): 5.0 h (12 k-points) and 5.0 h (8 k-points) on 32 vCPUs.", "Together these used 536 vCPU-hours."]}}